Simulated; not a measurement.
{"formula": "NbPd9Al2", "space_group": "P4/mmm", "property": "plasma frequency and Fermi velocity", "method": {"name": "r²SCAN", "program": "The DFT code and BoltzTraP2 26.3.1", "known_error": "In our tests on 28 metals, its plasma frequencies missed the measured ones by 13% in the median and were mostly too high, most of all in the magnets Fe and FeSn, at 1.7 and 2.6 times the measured."}, "notes": ["BoltzTraP2 interpolated the bands from 760 irreducible k-points. The sums over the Fermi surface are at 300 K, without spin–orbit coupling. The plasma frequency is Drude's, unscreened. All electrons are taken to have one mean free path λ, which isn't calculated. Correlations that make electrons heavier are left out."], "values": {"plasma_frequency_eV": 3.02, "rms_fermi_velocity_1e5_m_per_s": 3.71, "resistivity_times_mean_free_path_1e-16_ohm_m2": 23.4, "lowest_plasma_frequency_eV": 2.45, "highest_plasma_frequency_eV": 3.27, "resistivity_times_mean_free_path_along_best_axis_1e-16_ohm_m2": 21.3, "resistivity_times_mean_free_path_along_worst_axis_1e-16_ohm_m2": 29.2}, "structure": {"cell": {"a": 3.901, "c": 11.648}, "sites": [["Nb", "1a", 0, 0, 0], ["Pd", "1c", 0.5, 0.5, 0], ["Pd", "2e", 0, 0.5, 0.5], ["Pd", "2h", 0.5, 0.5, 0.3335], ["Pd", "4i", 0, 0.5, 0.1668], ["Al", "2g", 0, 0, 0.3417]], "relaxed_in": "r²SCAN", "starting_structure": "a calculated one, made by putting other elements into a structure from the Materials Project or the Crystallography Open Database and relaxing it with the learned potential PET-OMat"}, "ground_state": {"method": "r²SCAN", "program": "dft", "energy_above_hull_meV_per_atom": 6, "magnetic_order": "none"}, "notes_on_the_results": {"notes": ["The plasma frequency is 3.27 eV in the ab plane and 2.45 along c, with a root mean square of 3.02. On their own k-mesh, these sums have 0.37 states per eV and atom at the Fermi level.", "The resistivity times λ is 21.3 × 10⁻¹⁶ Ω m² in the ab plane and 29.2 along c, with a harmonic mean of 23.4."]}, "run_times": {"this_property": ["r²SCAN single point with band energies (12 atoms, 256 k-points, bands at 56 k-points): 20 s on 4 vCPUs (AMD EPYC).", "r²SCAN single point with band energies, 6 runs (12 atoms, 256 k-points): from 12 s (bands at 126 k-points) to 25 s (bands at 760 k-points) on 16 vCPUs (AMD EPYC), summing to 1.9 min.", "BoltzTraP2, band interpolation and Boltzmann transport, 4 runs (12 atoms, 9 bands): from 4 s (56 irreducible k-points) to 10 s (760 irreducible k-points) on 4 vCPUs (AMD EPYC), summing to 23 s.", "Together these used 33 vCPU-minutes."]}}